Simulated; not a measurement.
{"formula": "GdPt2", "space_group": "Fd-3m", "property": "relaxed structure and ground state", "method": {"name": "optB88-vdW", "program": "VASP 6.6.1", "in_general": "The crystal is relaxed with density functional theory in VASP, a plane-wave PAW code, using optB88-vdW, a nonlocal van der Waals functional, with spin. DFT starts from a learned potential's guess (PET-MAD or PET-OMat) where that lies near the starting structure, and from the starting structure too where the guess goes far. A few collinear magnetic orders are tried wherever a moment survives, and the relaxation keeps the starting symmetry unless such an order lowers it. All this is at 0 K, for perfectly ordered crystals, without zero-point energy, spin–orbit coupling or a Hubbard U. VASP gives the energies, forces and stresses, and our own optimiser moves the atoms and the cell, with the stress corrected for the finite cutoff."}, "structure": {"origin_choice": 2, "cell": {"a": 7.726}, "sites": [["Gd", "8a", 0.125, 0.125, 0.125], ["Pt", "16d", 0.5, 0.5, 0.5]], "relaxed_in": "optB88-vdW", "starting_structure": "a measured one from the Crystallography Open Database", "before_relaxation": {"space_group": "Fd-3m", "origin_choice": 2, "cell": {"a": 7.634}, "sites": [["Gd", "8a", 0.125, 0.125, 0.125], ["Pt", "16d", 0.5, 0.5, 0.5]]}}, "values": {"volume_Å3_per_atom": 19.21, "density_g_per_cm3": 15.77, "formation_energy_eV_per_atom": -1.133, "band_gap_eV": 0.0, "magnetic_order": "antiferromagnetic", "net_spin_moment_μB_per_formula_unit": 0.0, "largest_atomic_spin_moment_μB": 6.92}, "measured": ["Measured at an unlisted temperature: a = 7.634 Å (Journal of Physics F 6, 1125, 1976; COD 1522996). The relaxed volume is 3.7% larger."], "notes_on_the_results": {"notes": ["Relaxed GdPt₂: space group Fd-3m, 6 atoms in the primitive cell, 19.21 Å³ per atom, 15.77 g/cm³", "Neighbours: Gd has 12 Pt at 3.20 Å and 4 Gd at 3.35 Å. Pt has 6 Pt at 2.73 Å and 6 Gd at 3.20 Å [icosahedron].", "Formation energy: −1.133 eV per atom, from hcp Gd (space group P6_3/mmc, antiferromagnetic in optB88-vdW, unlike the real metal) and fcc Pt (space group Fm-3m).", "Magnetism: undecided, since the lowest states are too close to rank with confidence. One has a net moment of 7.0 μB per formula unit, and the results here are for another, which is antiferromagnetic, with no net moment. Spins are opposed in 3/4 of the Gd–Gd pairs at 3.35 Å. The spins form (111) layers 1.1 to 3.3 Å apart, two up and two down. The moments within atomic spheres, whose radii are about 0.4 of each atom's shortest bond and so grow with it, are Gd ±6.92 μB.", "This is the lowest state found from five collinear starts. On the structure relaxed from parallel spins, rougher runs with fewer k-points give the states these energies in meV per Gd, by the share of Gd–Gd pairs that are opposed: this order (3/4 at 3.35 Å), −4.9; half at 3.35 Å, −2.5; 1/4 at 3.35 Å, −1.6; all at 3.35 Å, −1.1; parallel, 0. With the full k-points, and relaxed only where that promised a gain, this state lies 2.6 meV per Gd below parallel spins. This order promised next to none, so its structure is the one to which the parallel start relaxed.", "Band gap (optB88-vdW): none, so it is a metal. The density of states at the Fermi level, averaged over about 0.1 eV, is 0.52 per eV per atom."]}, "run_times": {"this_calculation": ["VASP, optB88-vdW single point, 9 runs (spin-polarised): from 68 s (6 atoms, 4×4×4 k-mesh, light settings) to 14 min (12 atoms, 256 k-points) on 16 vCPUs, summing to 38 min.", "The learned potential PET-OMat, finite-difference Hessian to precondition DFT's relaxation (6 atoms): 8 s on 4 vCPUs (AMD EPYC).", "VASP, optB88-vdW relaxation (6 atoms, 6×6×6 k-mesh, spin-polarised, 3 steps): 3.0 min on 16 vCPUs (AMD EPYC).", "VASP, optB88-vdW single point with band energies (12 atoms, 256 k-points, bands at 68 k-points, spin-polarised): 21 min on 16 vCPUs (Intel Xeon).", "Together these used 17 vCPU-hours."]}}